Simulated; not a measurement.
{"formula": "RhCu5Au2", "space_group": "I4/mmm", "property": "electric field gradients and quadrupole couplings", "method": {"name": "r²SCAN", "program": "dft", "known_error": "These runs use's own PAW data, which differ from the ground state's."}, "notes": ["The gradients are for atoms at rest. Vzz is the tensor's principal value of largest size. A coupling is the size of eQVzz/h, for the isotope's tabulated quadrupole moment Q (Stone, IAEA, INDC(NDS)-0833, 2021). A site's number counts its element's sites in the structure's order.", "Spin–orbit coupling is left out, which can move the gradients at and beside Au. In our tests it moved some heavy elements' by next to nothing, and Bi's in Bi₂Se₃ by over half.", "At Rh, Cu1 and Cu2, a coarser mesh of k-points may change the gradient by up to a quarter, or by 0.04 × 10²¹ V/m² where it is small."], "values": {"sites": {"Rh": {"Vzz_1e21_V_per_m2": -1.81, "asymmetry": 0.0}, "Cu1": {"Vzz_1e21_V_per_m2": 3.32, "asymmetry": 0.0, "isotope": "63Cu", "quadrupole_coupling_size_MHz": 17.7, "highest_NQR_line_MHz": 8.84}, "Cu2": {"Vzz_1e21_V_per_m2": 1.05, "asymmetry": 0.13, "isotope": "63Cu", "quadrupole_coupling_size_MHz": 5.56, "highest_NQR_line_MHz": 2.79}, "Au": {"Vzz_1e21_V_per_m2": 7.73, "asymmetry": 0.0, "Vzz_axis": "along c", "isotope": "197Au", "quadrupole_coupling_size_MHz": 102, "highest_NQR_line_MHz": 51.1}}}, "structure": {"cell": {"a": 3.934, "c": 13.791}, "sites": [["Rh", "2a", 0, 0, 0], ["Cu", "2b", 0, 0, 0.5], ["Cu", "8g", 0, 0.5, 0.1162], ["Au", "4e", 0, 0, 0.2487]], "relaxed_in": "r²SCAN", "starting_structure": "a calculated one from the Alexandria database"}, "ground_state": {"method": "r²SCAN", "program": "dft", "energy_above_hull_meV_per_atom": 30, "magnetic_order": "none"}, "notes_on_the_results": {"notes": ["By Löwdin's projections in the DFT code, Au's d orbitals hold 9.75 electrons, and dxy + dx²−y² − (dxz + dyz)/2 − dz² is −0.02, with z along the axis of Vzz. These counts move charge from anions to cations, so they compare only between sites with like neighbours, and to about 0.03 electron. A positive imbalance makes Vzz more positive, but uneven p orbitals, which aren't counted, often outweigh it.", "The gradient at Au is less sure than the known error says. Those of linear gold(I) were 11 to 38% too small, and those of square-planar gold(III) up to 1.9 mm/s off, most of all where the measured one is near zero."]}, "run_times": {"this_property": ["r²SCAN single point with electric field gradients (8 atoms, 3,888 k-points): 42 s on 4 vCPUs (Intel Xeon).", "r²SCAN single point with electric field gradients on a coarser k-mesh as a check (8 atoms, 1,728 k-points): 49 s on 4 vCPUs (Intel Xeon).", "r²SCAN single point (8 atoms, 800 k-points): 28 s on 4 vCPUs (AMD EPYC).", "Together these used 7.9 vCPU-minutes."]}}